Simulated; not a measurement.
{"formula": "ThCr2Si2", "space_group": "I4/mmm", "property": "magnetocrystalline anisotropy and orbital moments", "method": {"name": "r²SCAN with spin–orbit coupling, in the projected form, by second variation, summed by tetrahedra", "program": "dft", "known_error": "On 20 ferromagnetic metals in our tests, given their measured structures and orders, it had the measured easy direction for 16 and the anisotropy constant within a factor of two for 10, but another order can reverse its sign. r²SCAN has no unique form for spins that can tilt. On 60 random magnets with small cells, in the DFT code but with smearing, older PAW data and coarser k-meshes, the spin–orbit part in its multicollinear form, which we trust less, differed from the projected form's by a median of 21%, and had the other sign for 6. In the projected form, second variation came within 10% of self-consistent runs for 56 of the 58 of those that had both."}, "notes": ["In the calculated order, spins are opposed in all of the Cr–Cr pairs at 2.93 Å and in none at 4.14 Å. The real crystal's pattern can be another.", "With so heavy an element, second variation can be a third off a self-consistent result.", "The anisotropy is for 0 K, and includes the dipolar energy. We haven't tested the orbital moments against measurements.", "The remaining notes are on the crystal's structure and ground state.", "r²SCAN can give a metal moments that are too large, or that the real one lacks, and can choose the wrong order.", "r²SCAN's large moments on Cr made several metals' volumes over 5% too large in our tests."], "structure": {"cell": {"a": 4.141, "c": 10.472}, "sites": [["Th", "2a", 0, 0, 0], ["Cr", "4d", 0, 0.5, 0.25], ["Si", "4e", 0, 0, 0.3845]], "relaxed_in": "r²SCAN", "starting_structure": "a calculated one from the Materials Project"}, "values": {"anisotropy_constant_MJ_per_m3": 1.15, "anisotropy_energy_meV_per_magnetic_atom": 0.32, "easy_axis": "c", "direction_is_clear_of_the_k_point_error": true, "orbital_moments_μB": {"spins along c": {"Cr": -0.026}, "spins along a": {"Cr": -0.03}}}, "measured": ["The measured direction of the moments is in the basal plane, at 1.5 K, by neutron diffraction, on a powder (Szytuła et al., Solid State Communications, 2012).", "A measured direction is that of the real order, which may not be the calculated one, and can change with temperature."], "ground_state": {"method": "r²SCAN", "program": "dft", "energy_above_hull_meV_per_atom": 0, "magnetic_order": "antiferromagnetic"}, "notes_on_the_results": {"notes": ["Spin–orbit coupling is added to the collinear state by second variation. In r²SCAN the spin moments within atomic spheres are Cr ±3.01 μB.", "The easy axis is c. Spins at right angles to it, along a, cost 0.321 meV per magnetic atom more, so K = 1.15 MJ/m³, to within about 0.01 from the k-points and how they are summed.", "In meV per magnetic atom, the energy along a less that along c is made of +0.273 from spin–orbit coupling in second variation with smearing, +0.001 from removing the smearing and +0.047 from the dipolar fields between the atoms (without a sample's shape). Half the change in each element's spin–orbit energy is Th +0.265, Cr +0.011, Si −0.021. That splits what two elements cause together equally between them, and would add up to the first part if second order were exact.", "Orbital moments are means over a site's atoms, projected on orthogonalised (Löwdin) atomic orbitals, in second variation, and positive where parallel to the atom's spin.", "The dipolar part is summed over the spin density of the run without spin–orbit coupling. It leaves out each atom's field on itself, taking an atom to be all the points that lie nearest to it. With touching spheres as the atoms, it would be +0.049 meV per magnetic atom, in place of +0.047.", "In its projected form, r²SCAN sees the spin density only along the direction that is being tested, so a tilt of the spins away from that direction has no exchange field.", "The finest k-mesh has 4,096 points. The directions' energies are summed on it by tetrahedra, which have no smearing but converge more slowly with the k-mesh. The density, the spin and orbital moments and the elements' shares have a Gaussian smearing of 0.1 eV. The PAW data and the cutoff, of 528 eV, are the defaults of the DFT code."]}, "run_times": {"this_property": ["r²SCAN single point (5 atoms, 512 k-points, spin-polarised): 18 s on 4 vCPUs (Intel Xeon).", "NumPy and SciPy, dipolar sum over the spin density: 2 s on 4 vCPUs (Intel Xeon).", "r²SCAN single point with force-theorem magnetic anisotropy, continued from the converged state, 2 runs (5 atoms, 512 k-points, spin-polarised): 29 s and 93 s (4,096-point k-mesh for the non-self-consistent bands) on 4 vCPUs (Intel Xeon).", "Together these used 9.5 vCPU-minutes."]}}